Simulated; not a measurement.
{"subject": "3C-SiC with N on 1.56% of the C sites (7.6×10²⁰ cm⁻³)", "series": ["Dopants on 1.56% of the C sites of 3C-SiC (7.6×10²⁰ cm⁻³)", "N on C in 3C-SiC"], "host": {"name": "3C-SiC", "space_group": "F-43m", "conventional_vectors_ang": {"a": [4.357, 0.0, 0.0], "b": [0.0, 0.0, 4.357], "c": [0.0, -4.357, 0.0]}, "about": "Its lattice was relaxed beforehand in our DFT code, with r²SCAN.", "conduction_edge_at": "X", "valence_edge_at": "Γ"}, "cell": {"about": "One neutral dopant in a periodic cell with the undoped lattice, so the dopants form an ordered array, all of them substitutional, with no pairs, clusters or compensating defects. It doesn't show whether so much can be dissolved, or how much of it would be active in a real sample. In particular, one neutral dopant can't form a negative DX centre by taking another's electron.", "formula": "Si64C63N", "nearest_dopants_apart_ang": 12.3, "vectors_ang": [[0.0, 8.713, 8.713], [8.713, 0.0, 8.713], [8.713, 8.713, 0.0]]}, "structure": {"method": "r²SCAN in VASP 6.6.1 (our patched build), on a k-mesh of 3×3×3, through Γ, with our own optimiser. PBEsol first relaxed 6 starts with no symmetry in a cell of 64 atoms: the dopant on its site, with its neighbours moved out or in, with a bond broken in either of two ways, and shaken. r²SCAN then relaxed the lowest few there, each with the symmetry that it nearly had, and the best once more with no symmetry and a bond stretched. The lowest, and up to three others that might be lower at this concentration, were then relaxed in this cell. A form with less symmetry is taken only if it's lower by about 0.03 eV. In r²SCAN, a dopant whose valence differs from the replaced atom's began with a moment, and unless one is given lost it, or was lower without it. A hybrid's own relaxation, which wasn't run, might trap a carrier that this leaves free.", "site": "C site, beside 4 Si", "point_group": "-43m", "keeps_the_site's_symmetry": true, "dopant's_move_ang": 0.0, "bonds_ang": ["Si 1.915", "Si 1.915", "Si 1.915", "Si 1.915"], "the_replaced_atom's_bonds_ang": ["Si 1.887", "Si 1.887", "Si 1.887", "Si 1.887"], "atoms_near_the_dopant_ang": ["N 0.000 0.000 0.000", "Si -1.106 1.106 1.106", "Si -1.106 -1.106 -1.106", "Si 1.106 1.106 -1.106", "Si 1.106 -1.106 1.106", "C 2.166 2.167 0.005", "C -2.167 -2.167 0.005", "C 2.166 0.005 2.167", "C -0.005 -2.167 2.167", "C -2.167 0.005 -2.167", "C -0.005 2.167 -2.167", "C 0.005 2.167 2.167", "C -2.167 -0.005 2.167", "C -2.167 2.167 -0.005", "C 0.005 -2.167 -2.167", "C 2.166 -0.005 -2.167", "C 2.166 -2.167 -0.005", "Si 1.090 3.274 1.090", "Si -3.274 -1.090 1.090", "Si 1.090 1.090 3.274", "Si -1.090 -1.090 3.274", "Si -3.274 1.090 -1.090", "Si -1.090 3.274 -1.090", "Si 1.090 -1.090 -3.274", "Si 1.090 -3.274 -1.090", "Si 3.274 -1.090 -1.090", "Si 3.274 1.090 1.090", "Si -1.090 -3.274 1.090", "Si -1.090 1.090 -3.274"]}, "lattice_strain": {"method": "r²SCAN in VASP 6.6.1 (our patched build): the doped cell's stress, less the undoped cell's and corrected for the plane waves' cutoff and the forces left on its atoms, over the host's stiffness. This is the strain that would free the cell, to first order, averaged over the dopant's orientations. It includes the free carriers' own effect. The bands below are at the undoped lattice, and the gap's further change is the undoped host's under this strain, in r²SCAN.", "known_error": "Against measured lattices, for 17 dopants in Si, Ge, diamond, GaAs, GaSb and two oxides, the median error in the strain over the dopants' density was 0.25 Å³, or 9%, with every sign right, which passed our check. In those oxides, Nb's in SrTiO₃ was 1% too large, and Sn's in In₂O₃ 37% too small. It has no layered host.", "mean_linear_strain_percent": -0.076, "linear_strain_over_the_dopants'_density_ang3": -1.01, "gap's_further_change_eV": -0.001}, "bands": {"method": "Each method is a self-consistent run in VASP 6.6.1 (our patched build) on the structure above, with a Gaussian smearing of 0.08 eV and no spin–orbit coupling. Our own script unfolds its orbitals by projecting them on the host's Bloch states. A doped cell's band edge is where most of the weight of the host's edge state has gone, so the dopant's own states may lie in the gap beyond it. Where the dopant splits degenerate states, an edge or valley is the mean of those that fold onto one k-point of the cell. Changes are from the same cell with no dopant, and an edge's own shift is against the mean potential at the cores of the host's atoms beyond the dopant's neighbours. A share on an atom is that of the weight within all the atoms' spheres. Carriers count as free where over half of their orbital (or 35%, if that gives a whole number of them) lies on the host's few states nearest the edge, or nearly all on its nearest dozen, and the edge itself holds some. Two filled orbitals that share one such state evenly count as one. The plane waves reach 430 eV, with the PAW files C_GW, N_GW and Si_GW. The undoped host's Fermi surface for that many carriers comes from fine k-meshes of its primitive cell, in the same method, at 0 K, and gives the rigid bands' values. The unfolded band's shift and slope at 2 pairs of k-points then give the values with the dopant, and those with the same carriers in a uniform background in its place. Those points lie away from the array's Bragg planes, on HSE06's surface for the nearest of 0.5, 1, 2 or 3 carriers in the cell. An ordered array also slows an orbital just by mixing in the host's states that it folds nearby, as a random alloy wouldn't. So the slope is divided by that which the same mixture of up to 14 of the nearest would have in the rigid bands. The Fermi level and the edges keep the array's repulsion between those states, except among nearly level ones, whose mean is taken. The optical mass is ne²/ε₀ωp², with ωp unscreened, so a measured plasma edge lies lower by about √ε∞. It has no enhancement by phonons. None of these functionals has the carriers' dynamical screening, which narrows a real doped crystal's gap, and only the hybrid has part of their exchange. The array folds host states near the conduction edge onto each other, and the dopant's self-consistent potential mixes them. The scattering potential is the root-mean-square matrix element between those that first become nearly level, about 0.00 eV from the edge and 1.44 Å⁻¹ apart, times the cell's volume. Where a second band is nearly level at the same wavevector, the mean includes the element with it too, which may be zero by symmetry. In the Born approximation the rate of scattering between them goes as its square. It isn't a mobility, and says nothing of scattering between other states. It's left out where the dopant mixes them strongly with further levels.", "known_error": "The masses missed our check against measured plasma energies: for 10 pairs of host and dopant, HSE06's median error was 32%, and the meta-GGAs' 19 to 34%. In HSE06, Mo in In₂O₃ got no mass, and counts as a miss. P in Ge was within 1%, Sn in In₂O₃ about 10% too light, C in GaAs 45% too heavy, and Nb in SrTiO₃ 65% too light. Two labs' masses for Al in ZnO themselves differ by a factor of 1.8. The rise of the absorption edge, or of the Fermi level over the valence edge, missed our check: for 10 donors in oxides and GaN, HSE06's was always above the measured one, by a median of 0.24 eV, or 82%, and the meta-GGAs' by 0.23 to 0.29 eV. It had the right order in 39 of the 41 pairs of one lab's samples that differ by over 0.05 eV. The gap's narrowing by carriers missed our check: for Si in β-Ga₂O₃ and Zn in GaAs, HSE06 gave only about 12% of that inferred from measurements, and the meta-GGAs about 5%. In our tests on F in ZnO and Al in Si, a cutoff of 620 eV with finer grids moved the meta-GGAs' change of gap, Fermi level and mass by at most 1%. For Al in 54 atoms of Si, a finer k-mesh moved HSE06's by 3%, 1% and under 1%. The array's shape matters. For 147 dopants in two shapes of cell, scaled to one concentration, r²SCAN's change of gap differed by a median of 0.012 eV (28% of it), and for one in ten by over 0.04 eV, or more than its own size. Between two shapes of cell, for 120 donors and acceptors in r²SCAN, the dopant's effect on the Fermi level differed by a median of 0.006 eV (2% of its depth), and for one in ten by over 0.04 eV (9%). Its effect on the mass differed by under 4% of the mass for nine in ten.", "HSE06, a screened hybrid": {"k_mesh": "2×2×2, through Γ", "spin": "It was run without spin.", "outcome": "Each dopant gives 1 free electron to the host's conduction band, or 7.6×10²⁰ cm⁻³.", "undoped_gap_eV": 2.223, "gap_change_eV": -0.038, "conduction_edge": {"shift_eV": -0.067, "weight_kept_percent": 99, "on_the_dopant_percent": 0.9, "split_between": [{"shift_eV": -0.15, "weight_percent": 33}, {"shift_eV": -0.026, "weight_percent": 67}]}, "valence_edge": {"shift_eV": -0.029, "weight_kept_percent": 97, "on_the_dopant_percent": 0.4}, "free_electrons": {"with_the_dopant": {"fermi_level_above_the_conduction_edge_eV": 0.426, "fermi_level_above_the_valence_edge_eV": 2.612, "optical_mass_in_electron_masses": 0.331, "unscreened_plasma_energy_eV": 1.77}, "undoped_in_a_uniform_background": {"gap_change_eV": -0.034, "fermi_level_above_the_conduction_edge_eV": 0.436, "optical_mass_in_electron_masses": 0.331, "unscreened_plasma_energy_eV": 1.77}, "undoped_with_rigid_bands": {"fermi_level_above_the_conduction_edge_eV": 0.431, "optical_mass_in_electron_masses": 0.335, "unscreened_plasma_energy_eV": 1.77, "states_at_the_fermi_level_per_eV_cm3": 2.8e+21}}, "band_at_the_fermi_surface": {"slope_over_the_undoped_band's": 1.01, "at_each_pair_of_k_points": [1.01, 1.01], "with_only_the_seven_nearest_put_down_to_the_array": 1.01, "with_the_array's_own_slowing": 1.01, "weight_kept_percent": 97, "on_the_dopant_percent": 1.3, "mostly_in_its_shell": "s", "on_the_replaced_atom_when_undoped_percent": 0.4}, "scattering_potential_for_electrons_eV_ang3": 54.0}, "r²SCAN, a meta-GGA": {"k_mesh": "6×6×6, through Γ", "spin": "It was run without spin.", "outcome": "Each dopant gives 1 free electron to the host's conduction band, or 7.6×10²⁰ cm⁻³.", "undoped_gap_eV": 1.72, "gap_change_eV": -0.013, "conduction_edge": {"shift_eV": -0.042, "weight_kept_percent": 99, "on_the_dopant_percent": 0.9, "split_between": [{"shift_eV": -0.119, "weight_percent": 33}, {"shift_eV": -0.004, "weight_percent": 67}]}, "valence_edge": {"shift_eV": -0.029, "weight_kept_percent": 97, "on_the_dopant_percent": 0.4}, "free_electrons": {"with_the_dopant": {"fermi_level_above_the_conduction_edge_eV": 0.412, "fermi_level_above_the_valence_edge_eV": 2.12, "optical_mass_in_electron_masses": 0.342, "unscreened_plasma_energy_eV": 1.74}, "undoped_in_a_uniform_background": {"gap_change_eV": -0.006, "fermi_level_above_the_conduction_edge_eV": 0.422, "optical_mass_in_electron_masses": 0.342, "unscreened_plasma_energy_eV": 1.75}, "undoped_with_rigid_bands": {"fermi_level_above_the_conduction_edge_eV": 0.421, "optical_mass_in_electron_masses": 0.343, "unscreened_plasma_energy_eV": 1.74, "states_at_the_fermi_level_per_eV_cm3": 2.9e+21}, "rigid_bands'_change_with_spin_orbit_coupling": {"fermi_level's_depth_eV": 0.0, "optical_mass_percent": 0}}, "band_at_the_fermi_surface": {"slope_over_the_undoped_band's": 1.0, "at_each_pair_of_k_points": [1.0, 1.0], "with_only_the_seven_nearest_put_down_to_the_array": 1.0, "with_the_array's_own_slowing": 1.0, "weight_kept_percent": 97, "on_the_dopant_percent": 1.3, "mostly_in_its_shell": "s", "on_the_replaced_atom_when_undoped_percent": 0.4}, "scattering_potential_for_electrons_eV_ang3": 51.0}, "TASK, a meta-GGA made for band gaps": {"k_mesh": "6×6×6, through Γ", "spin": "It was run without spin.", "outcome": "Each dopant gives 1 free electron to the host's conduction band, or 7.6×10²⁰ cm⁻³.", "undoped_gap_eV": 1.99, "gap_change_eV": -0.025, "conduction_edge": {"shift_eV": -0.057, "weight_kept_percent": 99, "on_the_dopant_percent": 0.8, "split_between": [{"shift_eV": -0.14, "weight_percent": 33}, {"shift_eV": -0.016, "weight_percent": 67}]}, "valence_edge": {"shift_eV": -0.031, "weight_kept_percent": 97, "on_the_dopant_percent": 0.3}, "free_electrons": {"with_the_dopant": {"fermi_level_above_the_conduction_edge_eV": 0.442, "fermi_level_above_the_valence_edge_eV": 2.407, "optical_mass_in_electron_masses": 0.32, "unscreened_plasma_energy_eV": 1.8}, "undoped_in_a_uniform_background": {"gap_change_eV": -0.023, "fermi_level_above_the_conduction_edge_eV": 0.451, "optical_mass_in_electron_masses": 0.32, "unscreened_plasma_energy_eV": 1.8}, "undoped_with_rigid_bands": {"fermi_level_above_the_conduction_edge_eV": 0.45, "optical_mass_in_electron_masses": 0.321, "unscreened_plasma_energy_eV": 1.8, "states_at_the_fermi_level_per_eV_cm3": 2.7e+21}}, "band_at_the_fermi_surface": {"slope_over_the_undoped_band's": 1.0, "at_each_pair_of_k_points": [1.0, 1.0], "with_only_the_seven_nearest_put_down_to_the_array": 1.0, "with_the_array's_own_slowing": 1.0, "weight_kept_percent": 97, "on_the_dopant_percent": 1.2, "mostly_in_its_shell": "s", "on_the_replaced_atom_when_undoped_percent": 0.4}, "scattering_potential_for_electrons_eV_ang3": 55.0}, "LAK, a meta-GGA made for gaps and bonding": {"k_mesh": "6×6×6, through Γ", "spin": "It was run without spin.", "outcome": "Each dopant gives 1 free electron to the host's conduction band, or 7.6×10²⁰ cm⁻³.", "undoped_gap_eV": 2.134, "gap_change_eV": -0.031, "conduction_edge": {"shift_eV": -0.059, "weight_kept_percent": 99, "on_the_dopant_percent": 0.8, "split_between": [{"shift_eV": -0.145, "weight_percent": 33}, {"shift_eV": -0.017, "weight_percent": 67}]}, "valence_edge": {"shift_eV": -0.028, "weight_kept_percent": 97, "on_the_dopant_percent": 0.3}, "free_electrons": {"with_the_dopant": {"fermi_level_above_the_conduction_edge_eV": 0.4, "fermi_level_above_the_valence_edge_eV": 2.503, "optical_mass_in_electron_masses": 0.35, "unscreened_plasma_energy_eV": 1.73}, "undoped_in_a_uniform_background": {"gap_change_eV": -0.025, "fermi_level_above_the_conduction_edge_eV": 0.411, "optical_mass_in_electron_masses": 0.35, "unscreened_plasma_energy_eV": 1.73}, "undoped_with_rigid_bands": {"fermi_level_above_the_conduction_edge_eV": 0.41, "optical_mass_in_electron_masses": 0.351, "unscreened_plasma_energy_eV": 1.72, "states_at_the_fermi_level_per_eV_cm3": 3e+21}}, "band_at_the_fermi_surface": {"slope_over_the_undoped_band's": 1.0, "at_each_pair_of_k_points": [1.0, 1.0], "with_only_the_seven_nearest_put_down_to_the_array": 1.0, "with_the_array's_own_slowing": 1.0, "weight_kept_percent": 96, "on_the_dopant_percent": 1.3, "mostly_in_its_shell": "s", "on_the_replaced_atom_when_undoped_percent": 0.4}, "scattering_potential_for_electrons_eV_ang3": 56.0}, "agreement": "The methods agree on the number of free carriers. At the undoped lattice the gap narrows in HSE06, r²SCAN, TASK and LAK. Against the rigid bands', the optical mass changes by no more than 8% in HSE06, r²SCAN, TASK and LAK."}, "run_times": ["PBEsol relaxation of a doped cell in VASP, 6 runs (64 atoms): 179 to 429 s each on 8 vCPUs (AMD EPYC, Intel Xeon).", "r²SCAN relaxation of a doped cell in VASP, 2 runs (64 to 128 atoms): 524 to 754 s each on 16 vCPUs (AMD EPYC).", "r²SCAN relaxation of a doped cell in VASP (64 atoms): 1,083 s on 32 vCPUs (Intel Xeon).", "r²SCAN bands of the doped cell in VASP (128 atoms): 1,287 s on 32 vCPUs (AMD EPYC).", "r²SCAN stress of the doped cell in VASP (128 atoms): 3,121 s on 32 vCPUs (Intel Xeon).", "r²SCAN stress of the undoped cell in VASP (128 atoms): 2,043 s on 32 vCPUs (AMD EPYC).", "r²SCAN bands of the undoped cell in VASP (128 atoms): 994 s on 32 vCPUs (Intel Xeon).", "r²SCAN bands of the undoped cell with carriers in a uniform background in VASP (128 atoms): 1,237 s on 32 vCPUs (AMD EPYC).", "TASK bands of the doped cell in VASP (128 atoms): 1,153 s on 32 vCPUs (AMD EPYC).", "TASK bands of the undoped cell in VASP (128 atoms): 1,494 s on 32 vCPUs (AMD EPYC).", "TASK bands of the undoped cell with carriers in a uniform background in VASP (128 atoms): 1,026 s on 32 vCPUs (AMD EPYC).", "LAK bands of the doped cell in VASP (128 atoms): 1,560 s on 32 vCPUs (AMD EPYC).", "LAK bands of the undoped cell in VASP (128 atoms): 1,757 s on 32 vCPUs (AMD EPYC).", "LAK bands of the undoped cell with carriers in a uniform background in VASP (128 atoms): 1,319 s on 32 vCPUs (AMD EPYC).", "HSE06 bands of the doped cell in VASP (128 atoms): 8,554 s on 32 vCPUs (AMD EPYC).", "HSE06 bands of the undoped cell in VASP (128 atoms): 10,121 s on 32 vCPUs (AMD EPYC).", "HSE06 bands of the undoped cell with carriers in a uniform background in VASP (128 atoms): 8,777 s on 32 vCPUs (AMD EPYC)."]}